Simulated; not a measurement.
{"material": "Pm-3n V₃Sb(100) on I4/mmm HfH₂(112)", "family": "joints between two conductors", "design": {"substrate": "HfH2", "film": "V3Sb", "fit": 1}, "method": "One abrupt interface between two stoichiometric slabs in vacuum, at 0 K, with the film strained to the substrate. Each crystal was relaxed beforehand in r²SCAN+rVV10 in VASP. The learned potential PET-MAD ranked its faces and endings, and with D3 chose the arrangement, and but for a ferromagnet set the film's thinning and inner displacements and each slab's far face, which DFT holds as they are. r²SCAN+rVV10 in our DFT code (PAW, 480 eV, dipole correction) relaxed up to 6 Å on each side of the interface, and the same atoms of each slab alone, for up to three pairs of endings. The values are those of the pair with the highest work of separation less what its two cuts cost in the potential.", "check_against_measurements": {"summary": "The works were compared with published values for 30 pairs. The 6 pairs of solid elements, whose values rest on estimated surface energies, were 0.27 J/m² off (root mean square), but the 24 of a metal on a carbide, nitride or boride, mostly measured as liquid drops and then raised by 28% (the median by which the solid metals' calculated surface energies exceed their liquids' measured surface tensions), were 1.3 J/m² too high on average, and their differences hardly beat predicting none (1.15 against 1.26 J/m²). The work functions of 41 faces, nearly all of elements, were 0.31 eV off, and 0.11 eV too low on average. Works between other compounds, and the distance, are unchecked. About a fifth of the library was added after this comparison: most of its magnets, ordered alloys and semimetals, every crystal of over 24 atoms, and those with Pr, Nd or a noble gas.", "properties": {"work of separation": {"bar": "missed, with an error in a change of 1.18 J/m², against a bar of 0.45 and 1.44 for predicting no change", "least_change_taken_as_resolved": "1.45 J/m²"}, "contact potential": {"bar": "missed, with an error in a change of 0.41 eV, against a bar of 0.30 and 0.82 for predicting no change", "least_change_taken_as_resolved": "0.45 eV"}}}, "known_limit": "Where a line on other endings gives only their values, their warnings weren't printed. Such an ending may have a field, charge in its bands, next to no gap or rearranged atoms, as about half of those in a test of junctions did.", "warnings": ["Nothing tests whether the two crystals would react, or whether this interface could be grown. Other faces, endings or oxygen contents can give very different values."], "substrate": {"formula": "HfH2", "space_group": "I4/mmm", "lattice_lengths_A": [3.45, 3.45, 4.309], "face": "(112)", "cells_in_the_ending": 1, "outer_planes_before_relaxing": "HfH₂, HfH₂ at 1.6 Å", "bare_work_function_eV": 3.4}, "film": {"formula": "V3Sb", "space_group": "Pm-3n", "lattice_lengths_A": [4.899, 4.899, 4.899], "face": "(100)", "cells_in_the_ending": 1, "outer_planes_before_relaxing": "V, V₂Sb at 1.2 Å, V at 2.4 Å", "bare_work_function_eV": 3.51}, "fit": "2 cells of V₃Sb(100) on 3 of HfH₂(112), with [010] along [1-10], in 47.6 Å² and 103 atoms; the film is strained by −0.3% and −0.4% in the plane and +0.3% along its normal", "values": {"work_of_separation_J_per_m2": 3.57, "shortest_distance_across_A": 1.82, "contact_potential_eV": 0.11}, "standard_errors": {}, "definitions": {"work_of_separation_J_per_m2": "The energy to part the interface into two relaxed slabs, with the film still strained.", "shortest_distance_across_A": "The shortest distance between an atom of the substrate and one of the film.", "contact_potential_eV": "The film's work function less the substrate's, on the bare faces that join."}, "search": ["the learned potential PET-MAD, with D3's dispersion, relaxed 32 placings of 2 pairs of endings, and has a work of separation of 4.00 J/m² for this one", "HfH₂ ends, before relaxing and in one cell of its face, in HfH₂, HfH₂ at 1.6 Å", "V₃Sb ends, before relaxing and in one cell of its face, in V, V₂Sb at 1.2 Å, V at 2.4 Å"], "other_endings": ["in the same DFT with V₃Sb ending in V₂Sb, V at 1.2 Å, V₂Sb at 2.4 Å, which ranks 1.24 J/m² behind: contact potential +0.72 eV and work of separation 2.33 J/m²"], "bonding": "shortest distance across 1.82 Å (V–H, the film's atom first); contacts within 1.17 times their covalent radii and 0.7 Å of both atoms' shortest: V–H 12.6 per nm² at 1.82–2.05 Å, Sb–Hf 8.4 per nm² at 2.81–3.43 Å, V–Hf 4.2 per nm² at 2.87–2.88 Å", "structure": {"cell_A": [[0.0, 4.879, 0.0], [-9.765, 0.0, 0.0], [0.0, 0.0, 35.84]], "symbols": "Hf H H Hf H H Hf H H Hf H H Hf H H Hf H H Hf H H Hf H H Hf H H Hf H H Hf H H Hf H H Hf H H Hf H H Hf H H Hf H H Hf H H Hf H H Hf H H Hf H H Hf H H V V Sb V V V Sb V V V Sb V V V Sb V V V Sb V V V Sb V V V Sb V V V Sb V V V Sb V V V Sb V", "substrate_atoms": 63, "positions_from_the_learned_potential_A": [[-5.39, 4.87, 7.16], [-3.8, 1.19, 6.76], [-3.8, 3.68, 6.75], [-3.97, 2.44, 8.42], [-5.59, 3.59, 8.57], [-5.59, 1.29, 8.57], [-5.74, 0.0, 10.15], [-4.12, 1.25, 10.11], [-4.12, 3.63, 10.12], [-4.28, 2.44, 11.74], [-5.91, 3.66, 11.74], [-5.91, 1.22, 11.74], [-6.01, 0.0, 13.35], [-4.4, 1.27, 13.41], [-4.4, 3.61, 13.42], [-4.47, 2.45, 15.16], [-6.08, 3.66, 14.95], [-6.09, 1.24, 14.96], [-6.02, 0.01, 16.54], [-4.46, 1.24, 16.99], [-4.46, 3.65, 16.98], [-2.14, 4.87, 7.16], [-0.55, 1.19, 6.76], [-0.54, 3.68, 6.75], [-0.72, 2.44, 8.42], [-2.34, 3.59, 8.57], [-2.34, 1.29, 8.57], [-2.49, 0.0, 10.15], [-0.87, 1.25, 10.11], [-0.87, 3.63, 10.12], [-1.02, 2.44, 11.74], [-2.65, 3.66, 11.74], [-2.65, 1.22, 11.74], [-2.8, 0.01, 13.34], [-1.14, 1.2, 13.34], [-1.15, 3.68, 13.34], [-1.2, 2.45, 14.93], [-2.84, 3.65, 14.94], [-2.84, 1.25, 14.94], [-2.92, 0.01, 16.53], [-1.29, 1.19, 16.49], [-1.28, 3.69, 16.51], [-8.65, 4.87, 7.16], [-7.06, 1.19, 6.76], [-7.05, 3.68, 6.75], [-7.23, 2.44, 8.42], [-8.85, 3.59, 8.57], [-8.85, 1.29, 8.57], [-9.0, 0.0, 10.15], [-7.38, 1.25, 10.11], [-7.38, 3.63, 10.12], [-7.53, 2.44, 11.74], [-9.16, 3.66, 11.74], [-9.16, 1.22, 11.74], [-9.28, 0.0, 13.35], [-7.64, 1.21, 13.35], [-7.63, 3.68, 13.35], [-7.73, 2.45, 14.96], [-9.34, 3.66, 14.98], [-9.34, 1.23, 14.97], [-9.4, 0.02, 16.7], [-7.69, 1.22, 16.55], [-7.69, 3.69, 16.55], [-9.27, 3.57, 28.71], [-9.26, 1.28, 28.71], [-6.82, 4.87, 29.09], [-6.81, 2.43, 27.74], [-8.01, 4.87, 26.5], [-5.6, 4.86, 26.51], [-9.25, 2.43, 26.35], [-6.81, 2.43, 25.23], [-9.25, 3.64, 24.0], [-9.25, 1.21, 23.99], [-6.8, 4.87, 24.0], [-6.78, 2.43, 22.74], [-8.02, 4.86, 21.58], [-5.58, 0.01, 21.58], [-9.26, 2.41, 21.61], [-6.82, 2.45, 20.34], [-9.21, 3.59, 19.23], [-9.24, 1.27, 19.22], [-6.8, 0.01, 19.2], [-7.28, 2.46, 17.82], [-4.38, 3.57, 28.71], [-4.38, 1.28, 28.71], [-1.94, 4.87, 29.09], [-1.92, 2.43, 27.74], [-3.13, 4.87, 26.5], [-0.72, 4.86, 26.51], [-4.36, 2.43, 26.35], [-1.92, 2.43, 25.23], [-4.37, 3.64, 24.0], [-4.36, 1.21, 23.99], [-1.92, 4.87, 24.0], [-1.95, 2.43, 22.74], [-3.11, 0.02, 21.54], [-0.72, 4.86, 21.56], [-4.36, 2.46, 21.48], [-1.91, 2.41, 20.3], [-4.36, 3.57, 18.93], [-4.34, 1.31, 18.95], [-1.88, 4.84, 19.13], [-1.56, 2.41, 17.8]], "relaxed_positions_A": [[-5.39, 4.87, 7.16], [-3.8, 1.19, 6.76], [-3.8, 3.68, 6.75], [-3.97, 2.44, 8.42], [-5.59, 3.59, 8.57], [-5.59, 1.29, 8.57], [-5.74, 0.0, 10.15], [-4.12, 1.25, 10.11], [-4.12, 3.63, 10.12], [-4.28, 2.44, 11.74], [-5.91, 3.66, 11.74], [-5.91, 1.22, 11.74], [-6.03, 0.0, 13.33], [-4.42, 1.27, 13.41], [-4.42, 3.61, 13.41], [-4.49, 2.44, 15.17], [-6.1, 3.65, 14.97], [-6.1, 1.23, 14.97], [-6.03, 0.0, 16.57], [-4.5, 1.27, 16.96], [-4.5, 3.61, 16.95], [-2.14, 4.87, 7.16], [-0.55, 1.19, 6.76], [-0.54, 3.68, 6.75], [-0.72, 2.44, 8.42], [-2.34, 3.59, 8.57], [-2.34, 1.29, 8.57], [-2.49, 0.0, 10.15], [-0.87, 1.25, 10.11], [-0.87, 3.63, 10.12], [-1.02, 2.44, 11.74], [-2.65, 3.66, 11.74], [-2.65, 1.22, 11.74], [-2.83, 0.0, 13.33], [-1.17, 1.21, 13.36], [-1.17, 3.68, 13.36], [-1.22, 2.44, 14.98], [-2.86, 3.65, 14.97], [-2.86, 1.23, 14.97], [-2.97, 0.0, 16.57], [-1.28, 1.19, 16.56], [-1.28, 3.69, 16.56], [-8.65, 4.87, 7.16], [-7.06, 1.19, 6.76], [-7.05, 3.68, 6.75], [-7.23, 2.44, 8.42], [-8.85, 3.59, 8.57], [-8.85, 1.29, 8.57], [-9.0, 0.0, 10.15], [-7.38, 1.25, 10.11], [-7.38, 3.63, 10.12], [-7.53, 2.44, 11.74], [-9.16, 3.66, 11.74], [-9.16, 1.22, 11.74], [-9.32, 0.0, 13.35], [-7.66, 1.21, 13.36], [-7.66, 3.67, 13.36], [-7.76, 2.44, 14.97], [-9.36, 3.68, 15.03], [-9.36, 1.2, 15.03], [-9.39, 0.0, 16.82], [-7.71, 1.18, 16.56], [-7.71, 3.7, 16.57], [-9.34, 3.58, 28.82], [-9.34, 1.29, 28.82], [-6.9, 4.87, 29.21], [-6.88, 2.44, 27.85], [-8.09, 4.87, 26.61], [-5.68, 4.87, 26.62], [-9.33, 2.43, 26.47], [-6.88, 2.44, 25.35], [-9.33, 3.65, 24.11], [-9.33, 1.22, 24.11], [-6.88, 4.87, 24.11], [-6.85, 2.44, 22.87], [-8.09, 4.87, 21.68], [-5.68, -0.0, 21.63], [-9.33, 2.44, 21.76], [-6.94, 2.44, 20.39], [-9.34, 3.62, 19.41], [-9.34, 1.25, 19.41], [-6.94, -0.0, 19.23], [-7.48, 2.44, 17.88], [-4.46, 3.58, 28.82], [-4.46, 1.29, 28.82], [-2.02, 4.87, 29.21], [-2.0, 2.44, 27.85], [-3.21, 4.87, 26.61], [-0.8, 4.87, 26.62], [-4.44, 2.43, 26.47], [-2.0, 2.44, 25.35], [-4.44, 3.65, 24.11], [-4.44, 1.22, 24.11], [-2.0, 4.87, 24.11], [-2.05, 2.44, 22.87], [-3.22, -0.0, 21.64], [-0.81, 4.87, 21.67], [-4.45, 2.44, 21.55], [-1.96, 2.44, 20.39], [-4.46, 3.69, 19.0], [-4.46, 1.18, 19.01], [-1.97, 4.88, 19.22], [-1.44, 2.44, 17.88]], "largest_force_eV_per_A": 0.074}, "run_times": ["structure search with the learned potential PET-MAD and D3 (103 atoms): 212 s on 16 vCPUs (AMD EPYC).", "r²SCAN+rVV10 relaxation of a slab in our DFT code, 6 runs (40 to 103 atoms): 46 to 567 s each on 16 vCPUs (AMD EPYC, Intel Xeon).", "r²SCAN+rVV10 single point of a slab in our DFT code, 5 runs (40 to 103 atoms): 50 to 437 s each on 16 vCPUs (AMD EPYC, Intel Xeon)."]}